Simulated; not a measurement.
{"formula": "NaBa3Eu3Si6O20", "space_group": "Ama2", "property": "band gap", "method": {"name": "HSE06, without phonons or spin–orbit coupling", "program": "dft", "known_error": "We have no test on trivalent europium, whose empty 4f level may set the gap, and in our tests on three chalcogenides of divalent europium, whose gaps start from 4f levels, HSE06 was 1 to 1.5 eV narrower than the measured gap."}, "notes": ["HSE06 with spin–orbit coupling isn't set up here for magnets.", "Spin–orbit coupling, which is left out, splits a partly filled f shell, and may change this gap markedly.", "Coordinates of k are in the reciprocal axes of the conventional cell.", "The remaining notes are on the crystal's structure and ground state.", "r²SCAN puts Eu's filled 4f levels too high, which narrows the gap of a compound of divalent Eu or closes it, and its volume can be 5% too small. It also binds trivalent Eu too weakly, by about 0.6 eV for each Eu atom beyond its usual error, in our test against measurement.", "r²SCAN can choose the wrong magnetic order, or give one to a crystal that really has none."], "caution": "The crystal's structure or ground state is in some doubt; see the notes after the results.", "values": {"band_gap_eV": 3.5, "gap_type": "direct", "valence_top_at": "zone-boundary point k = (0, 0.5, 0.5)", "conduction_bottom_at": "zone-boundary point k = (0, 0.5, 0.5)", "least_direct_gap_eV": 3.5, "band_gap_with_spin_orbit_eV": null}, "structure": {"cell": {"a": 14.785, "b": 23.981, "c": 5.559}, "sites": [["Na", "4b", 0.25, 0.1121, -0.0034], ["Ba", "4b", 0.25, 0.4186, 0.073], ["Ba", "8c", 0.1133, 0.2564, 0.0696], ["Eu", "4a", 0, 0, 0.6482], ["Eu", "8c", 0.0321, 0.3894, 0.6422], ["Si", "4b", 0.25, 0.1891, 0.5465], ["Si", "4b", 0.25, 0.3194, 0.6042], ["Si", "8c", 0.057, 0.151, 0.6033], ["Si", "8c", 0.1401, 0.5007, 0.5855], ["O", "4b", 0.25, 0.0147, 0.0831], ["O", "4b", 0.25, 0.19, 0.2617], ["O", "4b", 0.25, 0.251, 0.6766], ["O", "4b", 0.25, 0.3235, 0.3161], ["O", "8c", 0.0018, 0.1728, 0.8363], ["O", "8c", 0.0318, 0.1891, 0.3714], ["O", "8c", 0.0327, 0.0887, 0.5161], ["O", "8c", 0.0863, 0.0557, 0], ["O", "8c", 0.1106, 0.4741, 0.8412], ["O", "8c", 0.1164, 0.4528, 0.3842], ["O", "8c", 0.1625, 0.3445, 0.745], ["O", "8c", 0.1651, 0.157, 0.6752]], "relaxed_in": "r²SCAN", "starting_structure": "a measured one from the Crystallography Open Database"}, "ground_state": {"method": "r²SCAN", "program": "dft", "energy_above_hull_meV_per_atom": 0, "band_gap_eV": 0.46, "magnetic_order": "ferromagnetic", "kind_of_order_is_decided_in_this_method": false}, "notes_on_the_results": {"notes": ["Both edges belong to the majority spin.", "The remaining notes are on the crystal's structure and ground state.", "Its Eu has a moment of about 6 μB, which marks it as trivalent, or nearly so. The real trivalent ion has no moment in its ground state, since its orbital moment, which is left out here, cancels its spin. r²SCAN also puts its one empty majority-spin 4f level at or just above the Fermi level, which closes any real gap or makes it far too narrow.", "The magnetic order is undecided, since the lowest states are too close to rank with confidence."]}, "run_times": {"this_property": ["HSE06 single point with band energies (66 atoms, 6 k-points, bands at 6 k-points, spin-polarised): 4.2 min on 32 vCPUs (AMD EPYC)."]}}